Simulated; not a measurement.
{"formula": "Tl2SnS3", "space_group": "C2/m", "property": "the gap in a hybrid that is tuned to an exact condition in this crystal", "method": {"name": "an optimally tuned hybrid, starting from the crystal as relaxed in r²SCAN+rVV10", "program": "Our DFT code; Quantum ESPRESSO 7.5 and the patched development version 8.0dev_s227 for the tuning; Wannier90 4.0.3", "run_in": "an optimally tuned hybrid with spin–orbit coupling", "in_general": "It is a PBE-based variant of Wing et al.'s hybrid (arXiv:2012.03278). Exact exchange has a share 1/ε∞ at long range. At short range it is tuned until removing an electron from a valence Wannier function costs its level's depth. Elements beyond Ni bring spin–orbit coupling. On 16 simple solids' measured cells, ours missed measured gaps by 0.13 eV on average, 0.4 at worst, allowing for omitted zero-point motion. Quantum ESPRESSO gives the energies, Wannier90 the function, pydefect the images' term and our DFT code the bands. Our own scripts find the share and the function's level and spread, and take spin–orbit coupling and off-mesh edges from a simpler hybrid.", "caveats": ["With r²SCAN's permittivity in place of a hybrid's, this version's gaps lay 0.1 eV under the published method's on average in 16 solids, and 0.3 eV under at most."]}, "notes": ["The crystal as relaxed in r²SCAN+rVV10 was calculated, with no atom moved, in a hybrid based on PBE whose share of exact exchange changes smoothly with the distance between electrons, from one value to another, and is half-way at 1.3 Å. That distance, set by a range parameter of 0.2 per bohr, is held fixed. Quantum ESPRESSO and Wannier90 tuned the share, and our DFT code gave the bands.", "None of the solids behind this hybrid's stated error has an element beyond Ba, so its error here may be larger."], "structure": {"cell": {"a": 22.97, "b": 3.851, "c": 7.376, "beta": 93.69}, "sites": [["Tl", "4i", 0.0076, 0, 0.2535], ["Tl", "4i", 0.1614, 0, 0.7854], ["Sn", "4i", 0.3496, 0, 0.7224], ["S", "4i", 0.2172, 0, 0.2815], ["S", "4i", 0.4099, 0, 0.4742], ["S", "4i", 0.4139, 0, 0.9874]], "relaxed_in": "r²SCAN+rVV10", "starting_structure": "a measured one from the Crystallography Open Database"}, "values": {"band_gap_by_the_optimally_tuned_hybrid_in_eV": 1.38, "excess_of_the_least_direct_gap_over_the_band_gap_by_the_optimally_tuned_hybrid_in_eV": 0.29, "tuned_share_of_exact_exchange_at_short_range_in_%": 26.2, "spread_of_the_Wannier_function_that_it's_tuned_on_in_Å²": 2.06}, "notes_on_the_results": {"notes": ["At long range the share is 13.2%, the inverse of the electronic permittivity, which by perturbation theory in r²SCAN is 7.57, the mean of the principal values 7.20, 7.74 and 7.76.", "The share at short range was tuned on a Wannier function of the topmost isolated valence bands (21 per formula unit). Of the functions nearest to S, which make up 72% of the levels near the valence top, it had the highest mean level in a first trial. Its centre is at S, and its spread is 2.06 Å².", "In exact theory, taking an electron out of the highest filled level costs just that level's depth. A solid's bands are too spread out to show whether a hybrid obeys this, so it is asked of the function. In a cell of 48 atoms, with 0.25 eV added for the hole's periodic images, taking the electron out cost 0.03 eV more than the depth at a share of 25%, and 0.06 eV less than the depth at a share of 29%. A straight line through those gives the tuned share, 26.2%. An error of a tenth in the images' term would move that by 1.1 points.", "Band gap in the tuned hybrid, with spin–orbit coupling: 1.38 eV, indirect, from Γ to a point near k = (0.04, 0.46, 0). The least direct gap is 1.67 eV, at Γ. Without the coupling the band gap is 1.63 eV. The change that the coupling makes was found on a coarser k-mesh. Here k is in the reciprocal axes of the conventional cell."]}, "run_times": {"this_calculation": ["Our DFT code, r²SCAN DFPT permittivity and Born charges with their ground state (12 atoms, 80 k-points, further k-points of its own for the field's response): 91 s on 16 vCPUs (AMD EPYC).", "pydefect, image-charge correction: 3 s on 4 vCPUs (AMD EPYC).", "Our DFT code, PBE-based global hybrid single point with band energies, 2 runs (12 atoms): 45 s (15 k-points, bands at 5 k-points) and 8.4 min (64 k-points, bands at 4 k-points) on 16 vCPUs.", "Our DFT code, range-separated hybrid single point, 2 runs (12 atoms): 19 s (15 k-points) and 2.5 min (64 k-points) on 16 vCPUs.", "Our DFT code, r²SCAN+SOC single point with band energies (12 atoms, 25 k-points, with a search for the band edges over many further k-points): 16 s on 16 vCPUs (Intel Xeon).", "Our DFT code, PBE-based global hybrid+SOC single point with band energies (12 atoms, 15 k-points, bands at 2 k-points): 4.6 min on 16 vCPUs (Intel Xeon)."]}}